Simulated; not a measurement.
{"film": "amorphous silicon oxycarbide with 9% C and no H", "guest": "Cr", "method": "Plane-wave PAW DFT in our DFT code, at Γ, in fixed periodic cells with one added atom of the guest. Many starts were proposed by a learned potential, and r²SCAN found every structure here, with a cutoff of 330 eV, coarse grids and a held total spin. Energies are single points at those structures, with a free spin and the program's search for lower electronic states, in r²SCAN, r²SCAN+rVV10 and PBEsol at 570 eV, and in HSE06 and DD-PBE0 at 510 eV. (The cutoffs are smooth, and the program's warnings quote their upper ends, 10% higher.) Another method may prefer another site, spin or path than r²SCAN's. DD-PBE0 is PBE0 with 1/ε∞ of exact exchange, here 0.39. A full shell with a wide gap was tested for a magnetic state only in r²SCAN. There is no spin–orbit coupling, and no thermal or zero-point term. A cell's highest filled and lowest empty Kohn–Sham levels are given where they lie at the guest, shifted for its images, which can put them outside the gap.", "cells": "The film is modelled by 5 periodic cells, with no surface, which were chosen from 12 for a low energy and a wide gap. Each was built from chosen groups, with no dangling bond, by Wooten, Winer and Weaire's bond switching on our own rough springs, at a chosen 2.3 g/cm³, so its chemistry is assumed, and a deposited film has more defects. The learned potential PET-MAD-S 1.6 then relaxed each, with or without a brief anneal, and kept whichever of 50 or more local disturbances lowered it, and r²SCAN+rVV10 relaxed it to zero stress. This record uses 3 of them.", "check_against_measurements": "We found no measured energy of solution or charge level to check these against. Ten ions' bonds in silica, two silicate glasses and As₂Se₃ were a mean of 3.7% from those in X-ray absorption, and mostly too long, which missed our mark of 3%. The measured ions have compensating charges nearby, which these lack, and six are in a glass of another composition.", "known_errors": "Cells scatter by a median 0.14 eV, and in 10 trials another seed's first search moved the stablest energy by a mean of 0.15 eV (each about 6% of a typical one), and at worst by 0.65 eV. In cells four times as large, 9 energies at charge +1 moved by a mean of 0.02 eV (about 1%), 16 at +2 by 0.10 eV (2%), and 10 at higher charges by 0.25 eV (5%), and at worst by 0.53 eV. About a tenth of charged sites have a potential that is centred away from the guest, and can be further off. VASP's r²SCAN, at the same structures, differed from 21 energies of solution by a mean of 0.04 eV (1.5%). A search twice as hard found a site over 0.1 eV lower for 16 of 81 charges, and ended that much higher for 3. Real films have rarer and deeper sites, and other defects, than a few small cells do, and their density may differ.", "film_alone": {"atoms_in_a_cell": {"Si": 42, "C": 10, "O": 64}, "density_g_per_cm3": 2.38, "r²SCAN_permittivity_at_Γ_as_a_median_of_three_cells": {"static": 4.67, "optical": 2.57}, "gap_at_Γ_eV": {"r²SCAN": 5.34, "r²SCAN+rVV10": 5.29, "PBEsol": 4.69, "HSE06": 6.15, "DD-PBE0": 8.11}}, "definitions": "An energy of solution is that of moving one atom from its own crystal (antiferromagnetic bcc Cr, relaxed in each semilocal method on a dense mesh), or from the vacuum, to the lowest site found in a cell. Any electrons go to or from the middle of that method's gap. A real contact sets another Fermi level, and each eV higher adds the charge × 1 eV, so a negative energy needn't mean that the metal dissolves. A charge is the whole cell's, and needn't be the guest's oxidation state. Its images are corrected by Kumagai and Oba's scheme. Charges from 0 to +3 were tried. A learned potential relaxed over 100 starts in a cell, in its voids and its bonds, and at each charge r²SCAN relaxed the lowest few and some others. The guest replaces no atom, so a slow reaction with the film could end lower. A charge has values only if r²SCAN leaves no loose electron, hole or spin in the film in at least half of the cells, though the film's own bonds may take up or give a pair of electrons. A level under 0 or over the gap lies in a band. Two of the film's atoms count as bonded up to 0.33 Å over their covalent radii's sum, unless both are Si, Ge, B or P and they share two or more N, O or C neighbours. A bond is listed as broken or made only if their distance also changes by over 0.5 Å, and a metal's contacts with metals, Si or Ge aren't listed.", "stablest_charge_at_mid-gap": {"r²SCAN": "0", "r²SCAN+rVV10": "0", "PBEsol": "0", "HSE06": "0", "DD-PBE0": "0"}, "its_mean_energy_of_solution_eV": {"from_its_crystal": {"r²SCAN": 1.28, "r²SCAN+rVV10": 1.26, "PBEsol": 2.26}, "from_the_free_atom": {"r²SCAN": -2.21, "r²SCAN+rVV10": -2.49, "PBEsol": -2.49, "HSE06": -1.9, "DD-PBE0": -1.89}}, "references'_moments_μB": {"the_free_atom": 6.0, "an_atom_of_its_crystal": {"r²SCAN": 2.4, "r²SCAN+rVV10": 2.4, "PBEsol": 0.0}}, "mean_charge_levels_over_the_valence_edge_eV": {"r²SCAN": {"+3/+2": -0.35, "+2/+1": 1.72, "+1/0": 2.17}, "r²SCAN+rVV10": {"+3/+2": -0.34, "+2/+1": 1.71, "+1/0": 2.17}, "PBEsol": {"+3/+2": -0.65, "+2/+1": 1.51, "+1/0": 1.89}, "HSE06": {"+3/+2": 0.01, "+2/+1": 2.47, "+1/0": 2.68}, "DD-PBE0": {"+3/+2": 1.01, "+2/0": 3.71}}, "methods_agree_on": {"the_stablest_charge": true, "the_sign_from_its_crystal": true, "the_sign_from_the_free_atom": true}, "by_charge": {"0": {"mean_from_its_crystal_eV": {"r²SCAN": 1.28, "r²SCAN+rVV10": 1.26, "PBEsol": 2.26}, "mean_from_the_free_atom_eV": {"r²SCAN": -2.21, "r²SCAN+rVV10": -2.49, "PBEsol": -2.49, "HSE06": -1.9, "DD-PBE0": -1.89}, "r²SCAN_lowest_sites": {"cell 1": {"from_its_crystal_eV": 1.38, "film's_bonds_changed": {"broken": {"Si–O": 1}}, "neighbours_Å": "O 1.82, O 2.10, Si 2.48", "guest's_Bader_charge_e": 1.09, "cell's_moment_μB": 4.0, "guest's_Hirshfeld_moment_μB": 3.8, "highest_filled_level": {"over_the_film's_valence_edge_eV": 2.2, "share_on_the_guest": 0.8}, "lowest_empty_level": {"over_the_film's_valence_edge_eV": 4.43, "share_on_the_guest": 0.63}, "atoms_within_3.6_Å_of_the_guest_xyz": "O 1.59 0.27 0.84; O -1.08 0.98 -1.52; Si -1.28 -0.57 2.04; Si -1.41 2.49 -0.82; O -2.20 2.01 0.51; O 0.02 3.08 -0.33; Si 2.28 0.02 2.25; Si -1.87 0.25 -2.78; O -2.87 -0.86 1.75"}, "cell 2": {"from_its_crystal_eV": 2.13, "film's_bonds_changed": {"broken": {"Si–O": 1}}, "neighbours_Å": "O 1.84, O 2.15, Si 2.45", "guest's_Bader_charge_e": 1.1, "cell's_moment_μB": 4.0, "guest's_Hirshfeld_moment_μB": 3.83, "highest_filled_level": {"over_the_film's_valence_edge_eV": 2.42, "share_on_the_guest": 0.78}, "lowest_empty_level": {"over_the_film's_valence_edge_eV": 4.24, "share_on_the_guest": 0.56}, "atoms_within_3.6_Å_of_the_guest_xyz": "O -1.34 0.11 1.26; O 1.37 1.37 -0.92; Si -0.98 -0.84 -2.08; Si -2.46 1.16 0.84; O -2.21 1.83 -0.65; O 0.58 -1.15 -2.68; Si 0.77 2.92 -1.06; O -0.07 3.30 0.24; Si 2.45 0.95 -2.15; O 3.07 -0.47 -1.81"}, "cell 3": {"from_its_crystal_eV": 0.33, "film's_bonds_changed": {"broken": {"Si–C": 2}}, "neighbours_Å": "O 2.07, O 2.09, C 2.17, C 2.17", "guest's_Bader_charge_e": 1.27, "cell's_moment_μB": 4.0, "guest's_Hirshfeld_moment_μB": 3.7, "highest_filled_level": {"over_the_film's_valence_edge_eV": 1.72, "share_on_the_guest": 0.8}, "lowest_empty_level": {"over_the_film's_valence_edge_eV": 4.5, "share_on_the_guest": 0.17}, "atoms_within_3.6_Å_of_the_guest_xyz": "O -0.60 -1.96 0.31; O 1.77 -0.60 0.94; C 0.29 2.14 0.17; C -2.13 0.04 -0.43; Si -2.26 -1.65 0.15; Si -0.14 2.06 1.95; O 0.68 0.86 2.74; Si -2.10 0.54 -2.19; O -1.71 1.55 2.06; Si -2.73 1.32 0.77; Si 2.29 -2.08 0.44; Si -0.96 2.85 -0.95; O -1.15 1.89 -2.29; O 1.91 -2.37 -1.10; Si 2.05 0.02 2.56; Si 1.93 2.90 0.05; Si -0.08 -3.49 0.69; O -1.47 -0.66 -3.18"}}}, "+1": {"mean_from_its_crystal_eV": {"r²SCAN": 1.78, "r²SCAN+rVV10": 1.73, "PBEsol": 2.71}, "mean_from_the_free_atom_eV": {"r²SCAN": -1.71, "r²SCAN+rVV10": -2.02, "PBEsol": -2.04, "HSE06": -1.51, "DD-PBE0": -1.54}, "r²SCAN_lowest_sites": {"cell 1": {"from_its_crystal_eV": 1.64, "charge_correction_in_that_eV": 0.35, "film's_bonds_changed": "none", "neighbours_Å": "O 2.12, O 2.12, O 2.37", "guest's_Bader_charge_e": 0.92, "cell's_moment_μB": 5.0, "guest's_Hirshfeld_moment_μB": 4.58, "highest_filled_level": {"over_the_film's_valence_edge_eV": 2.34, "share_on_the_guest": 0.83}, "atoms_within_3.6_Å_of_the_guest_xyz": "O -0.54 -1.97 0.58; O 0.51 2.05 -0.19; O -2.23 0.63 0.50; O 0.52 0.35 2.71; O -1.65 2.17 -1.54; O -2.42 -1.71 -1.13; Si 1.97 2.58 0.36; Si -0.08 -2.60 2.05; Si -0.41 3.13 -1.08; Si -1.99 -2.67 0.10; Si -2.93 1.62 -0.65; O 2.39 1.82 1.68; Si -3.09 -0.22 1.65; Si 2.14 0.66 2.73"}, "cell 2": {"from_its_crystal_eV": 2.1, "charge_correction_in_that_eV": 0.36, "film's_bonds_changed": "none", "neighbours_Å": "O 2.05, O 2.10, O 2.44", "guest's_Bader_charge_e": 0.92, "cell's_moment_μB": 5.0, "guest's_Hirshfeld_moment_μB": 4.57, "highest_filled_level": {"over_the_film's_valence_edge_eV": 1.61, "share_on_the_guest": 0.86}, "lowest_empty_level": {"over_the_film's_valence_edge_eV": 4.13, "share_on_the_guest": 0.52}, "atoms_within_3.6_Å_of_the_guest_xyz": "O 1.51 0.63 1.24; O -2.05 -0.41 0.15; O -0.47 -2.39 0.17; Si 0.73 1.21 2.61; Si -2.05 -2.07 0.56; Si -3.09 0.81 0.76; O -0.02 2.56 2.17; Si 3.07 0.11 1.61"}, "cell 3": {"from_its_crystal_eV": 1.61, "charge_correction_in_that_eV": 0.37, "film's_bonds_changed": {"broken": {"Si–C": 2}}, "neighbours_Å": "C 2.05, O 2.11, C 2.13, O 2.27, O 2.38", "guest's_Bader_charge_e": 1.49, "cell's_moment_μB": 3.0, "guest's_Hirshfeld_moment_μB": 3.08, "highest_filled_level": {"over_the_film's_valence_edge_eV": -0.28, "share_on_the_guest": 0.22}, "lowest_empty_level": {"over_the_film's_valence_edge_eV": 1.73, "share_on_the_guest": 0.62}, "atoms_within_3.6_Å_of_the_guest_xyz": "C 0.31 1.90 0.69; O 1.58 -0.75 1.18; C -2.11 -0.23 0.07; O -0.91 1.36 -1.58; O -0.59 -2.20 0.69; Si -2.15 0.21 -1.72; Si -0.96 2.61 -0.43; Si -2.24 -1.94 0.64; Si -0.14 1.79 2.48; Si -2.73 1.07 1.27; O -1.49 -0.98 -2.68; Si 2.20 -2.25 0.79; O 1.84 -2.59 -0.74; O -1.71 1.29 2.54; O 0.68 0.59 3.23; Si 1.97 2.68 0.53; Si 2.00 -0.26 2.86"}}}, "+2": {"mean_from_its_crystal_eV": {"r²SCAN": 2.74, "r²SCAN+rVV10": 2.66, "PBEsol": 3.55}, "mean_from_the_free_atom_eV": {"r²SCAN": -0.75, "r²SCAN+rVV10": -1.09, "PBEsol": -1.2, "HSE06": -0.91, "DD-PBE0": -1.2}, "r²SCAN_lowest_sites": {"cell 1": {"from_its_crystal_eV": 2.8, "charge_correction_in_that_eV": 1.41, "film's_bonds_changed": "none", "neighbours_Å": "O 2.09, O 2.09, O 2.11", "guest's_Bader_charge_e": 1.55, "cell's_moment_μB": 4.0, "guest's_Hirshfeld_moment_μB": 3.78, "highest_filled_level": {"over_the_film's_valence_edge_eV": -1.11, "share_on_the_guest": 0.83}, "lowest_empty_level": {"over_the_film's_valence_edge_eV": 0.67, "share_on_the_guest": 0.81}, "atoms_within_3.6_Å_of_the_guest_xyz": "O 1.13 1.68 -0.55; O -1.02 0.10 -1.83; O -1.67 -1.21 0.44; O -2.46 1.14 0.01; O 2.23 -0.54 1.58; O 2.35 -0.34 -1.53; O 1.37 -2.57 0.47; Si 1.92 1.17 -1.93; Si -2.26 1.30 -1.60; Si -3.03 -0.25 0.69; O -0.70 -2.99 -1.10; Si -1.75 -2.83 0.10; Si -0.41 -0.07 -3.44; O -0.03 3.48 0.81; O -1.48 2.64 -1.91; Si 1.09 3.40 -0.33"}, "cell 2": {"from_its_crystal_eV": 3.01, "charge_correction_in_that_eV": 1.24, "film's_bonds_changed": "none", "neighbours_Å": "O 1.94, O 2.00, O 2.02, O 2.03", "guest's_Bader_charge_e": 1.47, "cell's_moment_μB": 4.0, "guest's_Hirshfeld_moment_μB": 3.64, "highest_filled_level": {"over_the_film's_valence_edge_eV": -0.74, "share_on_the_guest": 0.79}, "lowest_empty_level": {"over_the_film's_valence_edge_eV": 1.93, "share_on_the_guest": 0.73}, "atoms_within_3.6_Å_of_the_guest_xyz": "O 0.64 -0.70 1.69; O -0.17 -1.88 -0.68; O -0.95 0.21 -1.77; O 1.23 1.43 0.74; Si -1.11 -1.44 -2.00; Si 1.80 0.48 2.02; O 2.32 -1.30 -0.88; Si -1.93 1.58 -1.68; Si 1.38 -2.62 -0.51; O -1.08 2.70 -0.90; O -1.17 -0.45 3.10; Si 0.03 -1.50 3.05; Si 2.42 2.44 0.06; O -3.19 1.02 -0.87; Si 3.51 -0.37 -0.17"}, "cell 3": {"from_its_crystal_eV": 2.39, "charge_correction_in_that_eV": 1.29, "film's_bonds_changed": {"broken": {"Si–O": 1}, "made": {"Si–O": 1}}, "neighbours_Å": "O 1.87, O 1.98, O 2.15, O 2.35", "guest's_Bader_charge_e": 1.43, "cell's_moment_μB": 4.0, "guest's_Hirshfeld_moment_μB": 3.72, "highest_filled_level": {"over_the_film's_valence_edge_eV": -0.07, "share_on_the_guest": 0.75}, "lowest_empty_level": {"over_the_film's_valence_edge_eV": 2.67, "share_on_the_guest": 0.73}, "atoms_within_3.6_Å_of_the_guest_xyz": "O -1.12 0.23 1.48; O -1.32 -1.34 -0.61; O 1.09 1.32 1.30; O 0.76 -1.18 -1.89; Si -0.27 1.22 2.39; O 2.76 -0.03 -0.29; Si -0.62 -2.13 -1.86; Si 2.67 0.93 1.06; Si -2.93 -1.72 -0.34; O 1.55 -2.42 2.07"}}}, "+3": {"mean_from_its_crystal_eV": {"r²SCAN": 5.75, "r²SCAN+rVV10": 5.65, "PBEsol": 6.54}, "mean_from_the_free_atom_eV": {"r²SCAN": 2.27, "r²SCAN+rVV10": 1.9, "PBEsol": 1.79, "HSE06": 2.15, "DD-PBE0": 1.84}, "r²SCAN_lowest_sites": {"cell 1": {"from_its_crystal_eV": 6.31, "charge_correction_in_that_eV": 2.8, "film's_bonds_changed": {"broken": {"Si–C": 1}}, "neighbours_Å": "O 2.07, O 2.08, O 2.09", "guest's_Bader_charge_e": 1.55, "cell's_moment_μB": 5.0, "guest's_Hirshfeld_moment_μB": 3.77, "highest_filled_level": {"over_the_film's_valence_edge_eV": -1.61, "share_on_the_guest": 0.85}, "atoms_within_3.6_Å_of_the_guest_xyz": "O 1.09 1.68 -0.53; O -1.66 -1.18 0.42; O -0.99 0.12 -1.84; O -2.42 1.17 0.01; O 2.23 -0.53 1.57; O 2.41 -0.23 -1.55; O 1.39 -2.61 0.49; Si 1.94 1.26 -1.92; Si -2.23 1.33 -1.60; Si -3.01 -0.20 0.69; O -0.67 -3.02 -1.09; Si -1.73 -2.81 0.09; Si -0.38 -0.03 -3.45; Si 0.96 3.37 -0.30; O -0.20 3.48 0.78; O -1.46 2.68 -1.91"}, "cell 2": {"from_its_crystal_eV": 6.07, "charge_correction_in_that_eV": 2.5, "film's_bonds_changed": {"broken": {"Si–O": 1, "Si–C": 1}, "made": {"Si–O": 2}}, "neighbours_Å": "O 1.83, O 1.96, O 2.08, C 2.11, C 2.23", "guest's_Bader_charge_e": 1.66, "cell's_moment_μB": 3.0, "guest's_Hirshfeld_moment_μB": 2.74, "highest_filled_level": {"over_the_film's_valence_edge_eV": -1.48, "share_on_the_guest": 0.65}, "lowest_empty_level": {"over_the_film's_valence_edge_eV": 0.82, "share_on_the_guest": 0.64}, "atoms_within_3.6_Å_of_the_guest_xyz": "O 0.92 0.75 -1.39; O -1.12 0.73 1.43; O -1.69 -0.73 -0.97; C -0.03 -1.97 0.76; C 1.50 0.97 1.35; Si 2.05 1.48 -0.51; Si -1.26 -2.27 -0.56; Si -0.04 2.03 1.72; O -0.39 2.93 0.43; Si 1.31 -0.31 2.82; Si 1.79 -2.40 0.96; O 2.82 -1.58 -0.02; Si -1.69 0.02 2.84; Si -2.72 -0.04 -2.13; O -2.55 1.54 -1.91; Si -1.33 -2.74 1.92"}, "cell 3": {"from_its_crystal_eV": 4.88, "charge_correction_in_that_eV": 2.68, "film's_bonds_changed": {"broken": {"Si–O": 1, "Si–C": 1}, "made": {"Si–O": 2}}, "neighbours_Å": "O 2.01, O 2.11, O 2.13, O 2.14", "guest's_Bader_charge_e": 1.51, "cell's_moment_μB": 3.0, "guest's_Hirshfeld_moment_μB": 3.65, "lowest_empty_level": {"over_the_film's_valence_edge_eV": 0.32, "share_on_the_guest": 0.71}, "atoms_within_3.6_Å_of_the_guest_xyz": "O 1.08 -0.77 -1.52; O -1.73 0.01 1.21; O -0.22 -1.84 1.05; O -0.51 1.55 -1.38; Si -0.45 -1.10 -2.44; Si -1.80 -1.61 1.43; C -2.13 -0.58 -1.79; Si -2.16 1.22 -1.53; Si -2.91 1.22 1.25; Si 0.29 1.66 -2.96; Si 0.67 -3.27 0.88; O 1.84 1.29 -2.64; Si 2.47 -0.18 -2.46; O -3.09 1.65 -0.28; O 2.17 -2.71 0.64; O -2.78 -2.25 0.34"}}}}, "doubts": ["Some of these results are doubtful; see the notes after them."], "notes_on_the_results": {"doubts": ["No lower charge than the stablest was tried.", "At charge +1, the cells' sites rank quite differently in DD-PBE0 than in r²SCAN, so the mean there is probably too high, and its levels unsure.", "At charge +3 in cell 1, in r²SCAN, r²SCAN+rVV10, PBEsol and HSE06, a hole lies in the film, or in a new bond between its anions.", "At charge +3 in cell 1, in DD-PBE0, much of the spin lies in the film, away from the guest.", "At charge +3 in cell 1, the state in r²SCAN, HSE06 and DD-PBE0 has a moment of about 5 μB, but the structure was found with 3.", "At charge +3, the cells' sites rank quite differently in PBEsol and DD-PBE0 than in r²SCAN, so the mean there is probably too high, and its levels unsure."]}, "run_times": ["the guest's starting places, by geometry alone, 3 runs: 10 to 13 s each on 4 vCPUs (AMD EPYC 9755).", "relaxations with a learned potential, and not DFT, 24 runs (117 atoms): 6 to 23 s each on one shared H100.", "relaxations at each charge, in r²SCAN at the searches' cutoff, in our DFT code, 3 runs (117 atoms): 193 to 262 s each on one H100.", "single points in r²SCAN, then r²SCAN+rVV10, then PBEsol, with the search for lower states, in our DFT code, 15 runs (116 to 117 atoms): 46 to 325 s each on 8 vCPUs (AMD EPYC, AMD EPYC 9755).", "single points in HSE06, then DD-PBE0, with the search for lower states, in our DFT code, 3 runs (116 atoms): 15 to 24 s each on one H200.", "single points in HSE06, then DD-PBE0, with the search for lower states, in our DFT code, 12 runs (117 atoms): 29 to 56 s each on one H100.", "relaxations of the film with the guest taken out, in r²SCAN at the searches' cutoff, in our DFT code, 3 runs (116 atoms): 168 to 258 s each on 4 vCPUs (AMD EPYC 9755).", "single points in r²SCAN, with the search for lower states, in our DFT code (116 atoms): 372 s on 8 vCPUs (AMD EPYC 9755).", "the free atom in r²SCAN, in our DFT code (1 atoms): 26 s on 8 vCPUs (AMD EPYC).", "the free atom in r²SCAN+rVV10, in our DFT code (1 atoms): 35 s on 8 vCPUs (AMD EPYC).", "the free atom in PBEsol, in our DFT code (1 atoms): 19 s on 8 vCPUs (AMD EPYC).", "the free atom in HSE06, in our DFT code (1 atoms): 29 s on 8 vCPUs (AMD EPYC).", "the free atom in DD-PBE0, in our DFT code (1 atoms): 64 s on 8 vCPUs (AMD EPYC 9755).", "the guest's own crystal, relaxed in r²SCAN, in our DFT code (2 atoms): 11 s on 8 vCPUs (AMD EPYC).", "the guest's own crystal, relaxed in r²SCAN+rVV10, in our DFT code (2 atoms): 11 s on 8 vCPUs (AMD EPYC).", "the guest's own crystal, relaxed in PBEsol, in our DFT code (2 atoms): 16 s on 8 vCPUs (AMD EPYC)."]}